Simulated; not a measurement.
{"material": "amorphous InGaZnO₄", "defect": "interstitial O", "method": "These results are calculated by density functional theory, in the hybrid HSE06 unless a key names another functional. The film is modelled by 6 periodic cells, with no surface, which were chosen from 8 for a low energy and a wide gap. First the learned potential PET-MAD-S 1.6 quenched them from the melt at about 60 K/ps, with springs to keep hot anions from pairing. r²SCAN then aged each by keeping whichever of over 100 local disturbances lowered it, and r²SCAN+rVV10 relaxed it to zero stress. Plain r²SCAN then relaxed its atoms once more. Each site is a random hollow of a cell. The film only relaxes about the defect, and isn't melted or annealed with it. The search can move the defect by a bond or more, and to another place at each charge. Our plane-wave PAW DFT code relaxed each charge at fixed volume and spin, first in r²SCAN (500 eV) from distorted starts and from the neighbouring charges' structures, and then in HSE06 (450 eV) from the best of those, at the k-point (¼, ¼, ¼), with Γ too for the band edges. Spin–orbit coupling and zero-point motion are left out. Charged cells have Kumagai and Oba's correction, and vertical levels that of Gake et al., both in our own code, with the film's dielectric constants from perturbation theory in r²SCAN, at Γ in one to three of its cells.", "known_error": "In our tests, mostly on vacancies, H and main-group guests in oxides and nitrides, a site's thermodynamic level in HSE06 moved by 0.05 eV in VASP at the same structures (root mean square), by 0.2 in a cell four times as large, and by 0.2 with 60% more starts, which moved a mean of six sites by 0.1. Most hardly moved, and a few by 1 eV or more. Those starts moved HSE06's vertical levels by 0.4 eV, and formation energies in both HSE06 and r²SCAN by 0.2, apart from two sites in Si₃N₄. Where we compared them, HSE06's gaps of such cells lay from about 1.5 eV under measured ones (SiO₂ and AlN) to about 1 over (Nb₂O₅), so whether a level near an edge is in a real film's gap isn't settled.", "check_against_measurements": "In HSE06, eleven vertical levels in amorphous oxides were 0.9 eV from measured absorption, photoemission and detrapping energies (root mean square), which misses our bar of 0.6, though an absorption also has the attraction that these leave out. The error in a change was 1.2 eV, against 2.1 for predicting none. HSE06's thermodynamic levels in two silicate glasses failed against redox potentials in melts: under 80% of pairs were in order, and changes were worse than predicting none. A melt compensates each charge and these cells don't, and the errors follow the defect's charge, by about 1 eV for each unit.", "definitions": "A level is the Fermi level at which two relaxed charges are equal in energy, whatever barrier lies between them. A vertical level keeps the atoms of its first charge, and has no attraction between electron and hole. Each method's edges are its own highest filled and lowest empty levels of the same cell with nothing added. They can be tail states, and they and the film's own traps can lie on the miscoordinated atoms that a fast quench leaves. U is the level at which a charge gains an electron less that at which it loses one. It is given only at sites where every carrier is on or beside the defect, so its mean needn't be the difference of the mean levels. A carrier counts as spread if under about half of it lies in a sphere of 15 atoms' volume. So small a cell can't hold a shallow, hydrogen-like state. A state with no unpaired electron is spin-restricted. Each method has its own state of each charge, which is the lowest that it found, except that one with a spread carrier has to be 0.7 eV lower to count, and one with a carrier trapped elsewhere 0.5 eV. Charges that weren't tried can be lower, as the film itself can trap further carriers. A bond is any contact within 0.45 Å of the covalent radii's sum that no third atom bridges at over 80°. Formation energies have the Fermi level at the method's own valence edge, and exchange atoms with O₂ molecules. They leave out what the glass itself gained, where undoing the defect shows a gain. An atom's spin or share is that in its Voronoi cell.", "charges_tried": ["+1", "0", "−1", "−2"], "site": "1 of 6", "place_angstrom": [7.09, 3.55, 8.98], "the_host_cells_atoms_by_number_of_bonds_in_r2scan": {"Ga": {"4": 6, "5": 8, "6": 1}, "In": {"5": 6, "6": 9}, "O": {"2": 1, "3": 20, "4": 38, "5": 1}, "Zn": {"4": 11, "5": 3, "6": 1}}, "structure_before_relaxing_made_from_the_r2scan_host": {"lattice_angstrom": [[10.942, -0.154, -0.306], [-0.154, 10.827, 0.158], [-0.302, 0.157, 10.75]], "positions_angstrom": {"Ga1": [3.92, 10.62, 8.98], "Ga2": [4.67, 2.75, 1.48], "Ga3": [8.18, 0.43, 5.32], "Ga4": [5.01, 9.77, 6.33], "Ga5": [0.41, 10.18, 9.8], "Ga6": [4.98, 7.7, 8.51], "Ga7": [7.88, 6.59, 10.1], "Ga8": [2.89, 10.76, 1.01], "Ga9": [5.82, 5.01, 3.67], "Ga10": [0.45, 5.38, 10.34], "Ga11": [8.26, 3.6, 6.56], "Ga12": [8.92, 6.56, 2.73], "Ga13": [6.26, 7.88, 3.9], "Ga14": [7.44, 6.81, 6.64], "Ga15": [8.37, 9.06, 1.46], "In16": [-0.2, 1.94, 5.29], "In17": [5.55, 2.37, 5.08], "In18": [5.66, 10.84, 2.97], "In19": [5.35, 5.43, 0.11], "In20": [1.69, 7.91, 7.05], "In21": [1.86, 0.28, 6.72], "In22": [2.35, 1.67, 3.27], "In23": [3.07, 6.03, 2.58], "In24": [0.12, 4.09, 2.6], "In25": [2.75, 7.51, -0.29], "In26": [2.45, 4.02, 5.53], "In27": [0.57, 8.9, 2.4], "In28": [7.82, 9.44, 8.82], "In29": [8.68, 3.73, 10.2], "In30": [10.15, 1.23, 0.97], "O31": [9.84, 9.07, 9.24], "O32": [10.08, 5.34, 3.38], "O33": [4.79, 6.64, 4.02], "O34": [7.09, 9.92, 10.76], "O35": [3.82, 6.34, 9.24], "O36": [3.52, 3.52, 7.54], "O37": [9.29, 3.31, 8.1], "O38": [1.39, 9.42, 11.23], "O39": [9.79, 8.13, 3.26], "O40": [4.58, 4.26, 5.17], "O41": [9.6, 5.67, 9.81], "O42": [1.33, 4.12, 9.21], "O43": [6.87, 3.57, 4.03], "O44": [8.33, 0.29, 7.45], "O45": [0.33, 1.56, 7.42], "O46": [2.93, 1.9, 1.26], "O47": [1.66, 6.07, 0.93], "O48": [4.3, 7.04, 1.15], "O49": [4.81, 9.42, 4.46], "O50": [6.53, 3.07, 7.01], "O51": [3.78, 11.0, 7.17], "O52": [2.11, 4.25, 3.4], "O53": [8.77, 2.26, 5.42], "O54": [2.21, -0.34, 2.62], "O55": [9.93, 10.03, 1.48], "O56": [2.04, 1.89, 5.3], "O57": [8.43, 5.36, 6.09], "O58": [6.29, 0.52, 5.81], "O59": [7.02, 4.96, 10.36], "O60": [2.82, 0.84, 9.75], "O61": [5.72, 6.28, 7.21], "O62": [6.14, 7.41, 10.08], "O63": [4.22, 3.69, 10.53], "O64": [6.76, 8.94, 2.45], "O65": [2.45, 5.96, 6.43], "O66": [1.06, 6.87, 9.0], "O67": [7.18, 8.17, 5.47], "O68": [4.83, 4.52, 2.15], "O69": [5.95, 9.24, 7.88], "O70": [6.26, 1.79, 1.43], "O71": [7.18, 6.3, 3.23], "O72": [4.48, 1.68, 3.42], "O73": [1.47, 9.47, 5.53], "O74": [0.13, 1.08, 10.25], "O75": [8.47, 7.42, 11.72], "O76": [7.66, 0.65, 3.5], "O77": [-0.36, 7.47, 6.56], "O78": [9.75, 10.63, 5.23], "O79": [3.97, 8.96, 9.68], "O80": [1.44, 9.65, 8.36], "O81": [11.18, 1.84, 2.84], "O82": [5.44, 1.08, 9.13], "O83": [4.58, 10.18, 1.33], "O84": [0.31, 4.06, 5.92], "O85": [2.0, 7.68, 3.3], "O86": [8.15, 7.33, 8.29], "O87": [9.11, 3.06, 1.6], "O88": [3.84, 8.24, 6.88], "O89": [8.72, 1.49, -0.64], "O90": [0.32, 3.55, 0.58], "Zn91": [0.23, 3.51, 7.78], "Zn92": [1.79, 2.4, -0.31], "Zn93": [9.68, 1.3, 8.42], "Zn94": [5.19, 4.44, 7.19], "Zn95": [7.72, 2.47, 2.73], "Zn96": [6.65, 0.99, 10.67], "Zn97": [2.66, 5.19, 8.29], "Zn98": [6.65, 1.21, 7.69], "Zn99": [10.31, 8.85, 5.02], "Zn100": [5.57, 8.6, 0.63], "Zn101": [10.29, 5.62, 5.32], "Zn102": [4.0, 2.49, 9.1], "Zn103": [2.89, 9.17, 4.14], "Zn104": [4.2, 6.64, 5.83], "Zn105": [10.15, 7.34, 8.29], "O106": [7.09, 3.55, 8.98]}}, "gap_in_hse06_ev": 2.77, "gap_in_r2scan_ev": 1.57, "levels": [{"charges": "+1/0", "above_valence_edge_in_hse06_ev": 1.03, "below_conduction_edge_in_hse06_ev": 1.74, "above_valence_edge_in_r2scan_ev": 0.03}, {"charges": "0/−1", "above_valence_edge_in_hse06_ev": 2.11, "below_conduction_edge_in_hse06_ev": 0.66, "above_valence_edge_in_r2scan_ev": 0.93}, {"charges": "−1/−2", "above_valence_edge_in_hse06_ev": 1.57, "below_conduction_edge_in_hse06_ev": 1.2, "above_valence_edge_in_r2scan_ev": 0.7}, {"charges": "0/−2", "above_valence_edge_in_hse06_ev": 1.84, "below_conduction_edge_in_hse06_ev": 0.93, "above_valence_edge_in_r2scan_ev": 0.82}], "vertical_levels": [{"from_charge": "+1", "to_charge": "0", "above_valence_edge_in_hse06_ev": 3.01, "below_conduction_edge_in_hse06_ev": -0.24, "notes_on_hse06": ["Here it lies within the conduction band."]}, {"from_charge": "−1", "to_charge": "−2", "above_valence_edge_in_hse06_ev": 3.7, "below_conduction_edge_in_hse06_ev": -0.93, "notes_on_hse06": ["Here it lies within the conduction band."]}], "u_by_charge_in_hse06_ev": {"0": 1.08, "−1": -0.54}, "states_in_hse06": [{"charge": "+1", "unpaired_electrons": 1, "carriers": "on or beside the defect", "lowest_of_the_charges_tried_at_fermi_levels": "below 1.03 eV", "formation_energy_in_hse06_ev": 0.26, "formation_energy_in_r2scan_ev": 1.03, "correction_included_in_hse06_ev": 0.2, "bonds_of_the_added_O": "O at 1.32, In at 2.22 Å", "new_bonds_between_anions": ["O59–O106 at 1.32 Å"], "atoms_with_most_spin": [{"atom": "O106", "spin": 0.51}, {"atom": "O59", "spin": 0.45, "from_the_added_atom_angstrom": 1.3, "bonds": "O at 1.32, In at 2.21 Å"}], "other_minima": [{"uncorrected_energy_over_this_in_hse06_ev": 0.08, "unpaired_electrons": 1}, {"uncorrected_energy_over_this_in_hse06_ev": 1.74, "unpaired_electrons": 3, "carriers": "some trapped elsewhere in the film"}], "unpaired_electrons_tried_in_either_method": [1, 3], "starts": {"HSE06": 3, "r²SCAN": 19}, "largest_force_ev_per_angstrom": 0.026, "relaxed_positions_of_atoms_that_moved_over_0.15_angstrom": {"Ga5": [0.56, 10.36, 9.75], "Ga10": [0.35, 5.55, 10.31], "In19": [5.04, 5.46, 0.15], "In29": [8.93, 3.53, 10.15], "O31": [9.88, 9.42, 9.05], "O41": [9.38, 5.54, 9.9], "O47": [1.56, 6.25, 0.91], "O59": [6.76, 4.74, 10.8], "O62": [6.14, 7.11, 10.07], "O63": [4.0, 3.69, 10.56], "O66": [0.88, 6.97, 9.04], "O74": [0.23, 1.21, 10.32], "O89": [8.8, 1.32, -0.64], "O90": [0.35, 3.72, 0.61], "Zn92": [1.82, 2.6, -0.2], "Zn105": [10.2, 7.71, 8.12], "O106": [6.79, 3.96, 9.74]}}, {"charge": "0", "unpaired_electrons": 0, "carriers": "on or beside the defect", "lowest_of_the_charges_tried_at_fermi_levels": "above 1.03 eV and below 1.84 eV", "formation_energy_in_hse06_ev": 1.29, "formation_energy_in_r2scan_ev": 1.06, "bonds_of_the_added_O": "O at 1.48, Zn at 2.09, In at 2.18 Å", "new_bonds_between_anions": ["O59–O106 at 1.48 Å"], "other_minima": [{"uncorrected_energy_over_this_in_hse06_ev": 0.15, "unpaired_electrons": 0}, {"uncorrected_energy_over_this_in_hse06_ev": 1.22, "unpaired_electrons": 2}], "unpaired_electrons_tried_in_either_method": [0, 2], "starts": {"HSE06": 4, "r²SCAN": 27}, "largest_force_ev_per_angstrom": 0.014, "relaxed_positions_of_atoms_that_moved_over_0.15_angstrom": {"In19": [5.18, 5.48, 0.18], "In29": [8.77, 3.62, 10.14], "O31": [9.85, 9.22, 9.16], "O36": [3.71, 3.52, 7.61], "O41": [9.48, 5.58, 9.9], "O59": [6.92, 4.94, 10.65], "Zn94": [5.46, 4.39, 7.77], "Zn104": [4.28, 6.45, 5.9], "Zn105": [10.17, 7.52, 8.19], "O106": [6.84, 4.23, 9.35]}}, {"charge": "−1", "unpaired_electrons": 1, "carriers": "on or beside the defect", "formation_energy_in_hse06_ev": 3.4, "formation_energy_in_r2scan_ev": 1.99, "correction_included_in_hse06_ev": 0.06, "bonds_of_the_added_O": "Zn at 2.00, Ga at 2.13, In at 2.14 Å", "O_atoms_that_moved_over_1.2_angstrom_and_may_have_moved_the_defect": 1, "atoms_with_most_spin": [{"atom": "O59", "spin": 0.55, "from_the_added_atom_angstrom": 2.2, "bonds": "Ga at 1.98, In at 2.14, In at 2.27 Å"}, {"atom": "O106", "spin": 0.46}], "unpaired_electrons_tried_in_either_method": [1], "starts": {"HSE06": 2, "r²SCAN": 23}, "largest_force_ev_per_angstrom": 0.037, "relaxed_positions_of_atoms_that_moved_over_0.15_angstrom": {"In29": [8.48, 3.73, 10.21], "O36": [3.74, 3.57, 7.61], "O41": [9.52, 5.56, 9.93], "O59": [7.08, 5.12, 11.32], "Zn94": [5.5, 4.45, 7.83], "Zn104": [4.25, 6.47, 5.87], "O106": [6.94, 4.8, 9.18]}}, {"charge": "−2", "unpaired_electrons": 0, "lowest_of_the_charges_tried_at_fermi_levels": "above 1.84 eV", "formation_energy_in_hse06_ev": 4.97, "formation_energy_in_r2scan_ev": 2.69, "correction_included_in_hse06_ev": 0.32, "bonds_of_the_added_O": "Zn at 1.94, In at 2.09, Ga at 2.12, In at 2.38 Å", "O_atoms_that_moved_over_1.2_angstrom_and_may_have_moved_the_defect": 2, "other_minima": [{"uncorrected_energy_over_this_in_hse06_ev": 0.12, "unpaired_electrons": 0}], "unpaired_electrons_tried_in_either_method": [0], "starts": {"HSE06": 3, "r²SCAN": 13}, "largest_force_ev_per_angstrom": 0.023, "relaxed_positions_of_atoms_that_moved_over_0.15_angstrom": {"Ga12": [8.49, 6.1, 2.25], "Ga15": [8.5, 9.03, 1.69], "In17": [5.44, 2.44, 5.19], "In29": [8.28, 3.76, 10.31], "O32": [9.91, 5.39, 3.18], "O36": [3.77, 3.55, 7.65], "O39": [9.74, 8.3, 3.15], "O41": [9.47, 5.48, 9.95], "O55": [9.98, 10.13, 1.36], "O59": [7.25, 5.29, 11.69], "O67": [7.0, 8.25, 5.58], "O71": [7.11, 6.29, 3.46], "Zn94": [5.53, 4.45, 7.87], "Zn101": [10.14, 5.7, 5.12], "Zn104": [4.23, 6.48, 5.9], "Zn105": [10.15, 7.48, 8.16], "O106": [6.77, 4.82, 9.32]}}]}